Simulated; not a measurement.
{"property": "formation energy and charge levels of a defect in a 2D semiconductor or insulator", "host": "monolayer phosphorene (black phosphorus)", "formula": "P", "defect": "an adatom of Fe", "symbol": "Fe_ad", "series": ["Adatoms on monolayer phosphorene, with what is put in changing", "Monolayers with Fe as an adatom, with the host changing"], "method": "Plane-wave PAW DFT in our DFT code, on a free-standing monolayer that repeats only in its plane, with no symmetry and no vibrations. r²SCAN+rVV10 made 146 rough relaxations in a cell of 48 sites at one k-point, from different sites, remade bonds, random moves and net spins, and from the lowest neutral shapes among 120 relaxations in the learned potential PET-MAD and in another. r²SCAN+rVV10 relaxed the lowest few at each charge in the main cell of 144 sites at Γ, and HSE06, which has no dispersion here, relaxed the lowest few of those, and each charge's shape at the next. r²SCAN+rVV10 also tried HSE06's lowest. rev-vdW-DF2 relaxed only r²SCAN+rVV10's lowest, or failing that HSE06's. Each of these three functionals has its own lattice, which is held. Forces were brought under 0.025 eV/Å. The charges from −2 to +2 were tried. The screened hybrid is a single point on HSE06's structure. It is r²SCAN with a share of exact exchange that follows the sheet's calculated screening, from 7% at short range to 100% at long range. Spin–orbit coupling is only in the values that name it, which are single points with any moment along the normal. Each listed charge's lowest state in the main cell was tested by our DFT code's search for lower electronic states. A charged cell is corrected to a lone defect by our own form of the dielectric-slab correction (after Komsa and others, Phys. Rev. X 4, 031044), with r²SCAN+rVV10's static polarisabilities and the far atoms' potentials. The large cell has 256 sites.", "lab_check_and_known_error": "This kind missed its lab check for levels, sites and ionisation energies, and passed it for the type of doping. The levels were measured by tunnelling in Mo and W dichalcogenides on substrates, while these sheets are free, and are themselves uncertain by 0.1 to 0.35 eV. With spin–orbit shifts added, HSE06's one-electron levels missed 21 measured depths by 0.30 eV on average (14% of the gap, against a mark of 10%), mostly by being shallower, and ordered 87% of clearly different pairs rightly. Its charge transition levels missed 12 by 0.29 eV (15%), the screened hybrid's by 0.27 (14%), and both ordered only 55% rightly. HSE06 had the measured type of doping in 24 of 26 cases, and the site, shape or spin in 10 of 14, some of them measured on thicker crystals, and two hosts' ionisation energies missed by 3% on average. Before doubtful measurements were set aside those were 25 of 29, 10 of 15 and, for three hosts, 6%. No formation energy was checked against a measurement. In r²SCAN+rVV10, and mostly in Mo and W dichalcogenides, a cell about twice as large moved formation energies and levels by 0.02 eV on average (under 1% of the mean energy or gap), though a shallow carrier's can move by 0.2. In that functional VASP repeated 49 formation energies to 0.02 eV on average (0.7% of their mean size), and 99 levels to under 0.01 eV (0.3% of the gap). In 59 cases from across this kind, a search with three times the starts found an HSE06 state that was over 0.1 eV lower (4% of a typical gap) at 10 of 195 charges, by up to 0.85 eV, though at none in a Mo or W dichalcogenide.", "definitions": "A defect counts as named while its guests stay near their sites and no other atom leaves its own by most of a bond. Other defects of the same atoms, such as swaps, weren't searched in full. Charge transition levels are thermodynamic, between the lowest shapes and spins found at each charge, and include the weakly screened energy of charging a sheet in vacuum. Of the band gaps, only the screened hybrid's and G₀W₀'s have that energy too, so a level just beyond another method's edge (a negative depth) can be inside a free sheet's gap. The screened hybrid's depths can be a few tenths of an eV too large, as its gap is mostly wider than G₀W₀'s and lacks spin–orbit coupling. A substrate or a dielectric would narrow the gap, and make donors and acceptors shallower. A carrier spreads over the cell if its mean weight on the outer half of the atoms is over 60% of that on all. A charge that is only such a carrier isn't counted, and a method that doesn't hold a charge has no value for its levels. A defect that is positive at mid-gap acts as a donor, and one that is negative as an acceptor, while a neutral one may still be a deep trap. There two charges are given where a level lies within 0.1 eV, and a neutral defect's spread carrier counts as given up. The screening length is 2π times the in-plane polarisability. One-electron levels are Kohn–Sham eigenvalues above that method's valence band, aligned by the far atoms with no charge correction. They're among the ten bands on either side of the last filled one, less those that spread over the cell. Without spin or spin–orbit coupling each holds two electrons. HSE06's solid reservoirs have r²SCAN+rVV10's cells, which are scaled to its own minimum unless they hold layers, chains or molecules. In a limit that is rich in one of the host's elements, the monolayer sets the other's, and no further compound is considered. A method in which the monolayer is unstable against its elements has no such limits. Heights count from the bent sheet, and nearest atoms are in Å from the defect's middle, with z along the normal. Moments are Hirshfeld's. A small v is a vacancy.", "notes": ["The functionals differ over magnetic metals, and HSE06 suits them least, so formation energies from metallic Fe are less sure, though the levels don't rest on that. In HSE06, r²SCAN+rVV10 and rev-vdW-DF2 that metal has 2.9, 2.6 and 2.1 μB, and a cohesion of 3.3, 4.9 and 5.0 eV an atom.", "In HSE06 and r²SCAN+rVV10 neutral Fe_ad is metastable, since the same atoms are lower as another defect, which is described at the end. No barrier between them was calculated, and no other neutral value is of that form.", "Fe_ad(0) is counted, in r²SCAN+rVV10 and the runs that start from it, with a net spin of 2 μB and another shape. There: One Fe lies 1.19 Å beyond the sheet's outer plane of atoms, in a hollow, with 3 P at 2.16 and 2.25 (×2) Å. The sheet bends by 0.2 Å across the cell.", "Fe_ad(-1) is counted, in r²SCAN+rVV10 and the runs that start from it, with another shape. There: One Fe lies 1.21 Å beyond the sheet's outer plane of atoms, in a hollow, with 3 P at 2.16 and 2.25 (×2) Å. The sheet bends by 0.2 Å across the cell.", "At the charge +2, HSE06 didn't hold a further hole at the defect.", "At the charge -2, HSE06 didn't hold a further electron at the defect."], "host_values": {"lattice_constants_Å": {"HSE06": [3.284, 4.583], "r²SCAN+rVV10": [3.288, 4.587], "rev-vdW-DF2": [3.309, 4.541]}, "bonds_in_HSE06_Å": {"P–P": [2.2, 2.23]}, "band_gap_eV": {"HSE06": 1.6, "screened hybrid": 2.15, "r²SCAN+rVV10": 1.03, "rev-vdW-DF2": 0.78, "r²SCAN+rVV10 with spin–orbit coupling": 1.03, "G₀W₀ from r²SCAN, on HSE06's structure": 2.18}, "valence_band_from_the_vacuum_eV": {"HSE06": -5.46, "screened hybrid": -5.76, "r²SCAN+rVV10": -5.2, "rev-vdW-DF2": -5.16, "r²SCAN+rVV10 with spin–orbit coupling": -5.2}, "static_screening_length_in_r²SCAN+rVV10_Å": 32.4}, "formation_energy_when_neutral_eV": {"caution": "Some of these results are doubtful; see the notes after them.", "from bcc Fe": {"HSE06": 1.59, "r²SCAN+rVV10": 2.0, "rev-vdW-DF2": 1.82, "r²SCAN+rVV10 in the large cell": 2.01}, "notes_on_the_results": {"caution": ["In HSE06 the neutral adatom has moved one of the sheet's atoms 1.5 Å off its site, so this isn't a plain adatom's value. At the charge 0, r²SCAN+rVV10 has another shape or spin than HSE06, and rev-vdW-DF2 starts from that. At the charge 0 the same atoms were 0.1 eV lower as another defect, in HSE06, which isn't counted."]}}, "energy_released_as_the_free_neutral_atom_joins_the_sheet_eV": {"HSE06": 1.75, "r²SCAN+rVV10": 2.88, "rev-vdW-DF2": 3.21, "r²SCAN+rVV10 in the large cell": 2.88}, "charge_with_the_Fermi_level_at_mid_gap": {"HSE06": "0", "screened hybrid": "0", "r²SCAN+rVV10": "0", "rev-vdW-DF2": "0"}, "charges_stable_within_the_gap": {"HSE06": [1, 0], "screened hybrid": [1, 0, -1]}, "charge_transition_levels": [{"transition": "(+1/0)", "caution": "Some of these results are doubtful; see the notes after them.", "from_the_vacuum_eV": {"HSE06": -4.82, "screened hybrid": -4.81, "r²SCAN+rVV10": -5.11, "rev-vdW-DF2": -5.5, "r²SCAN+rVV10 with spin–orbit coupling": -5.11, "r²SCAN+rVV10 in the large cell": -5.11}, "above_the_valence_band_eV": {"HSE06": 0.64, "screened hybrid": 0.95, "r²SCAN+rVV10": 0.08, "rev-vdW-DF2": -0.35, "r²SCAN+rVV10 with spin–orbit coupling": 0.08, "r²SCAN+rVV10 in the large cell": 0.09}, "below_the_conduction_band_eV": {"HSE06": 0.95, "screened hybrid": 1.21, "r²SCAN+rVV10": 0.95, "rev-vdW-DF2": 1.13, "r²SCAN+rVV10 with spin–orbit coupling": 0.95, "r²SCAN+rVV10 in the large cell": 0.94}, "notes_on_the_results": {"caution": ["In HSE06 the neutral adatom has moved one of the sheet's atoms 1.5 Å off its site, so this level may join two forms. At the charge 0, r²SCAN+rVV10 has another shape or spin than HSE06, and rev-vdW-DF2 starts from that. At the charge +1 the same atoms were 0.2 eV lower as another defect, in r²SCAN+rVV10's rough search, which isn't counted. At the charge 0 the same atoms were 0.1 eV lower as another defect, in HSE06, which isn't counted."]}}, {"transition": "(0/-1)", "caution": "Some of these results are doubtful; see the notes after them.", "from_the_vacuum_eV": {"HSE06": -3.69, "screened hybrid": -3.86, "r²SCAN+rVV10": -3.88, "r²SCAN+rVV10 with spin–orbit coupling": -3.88}, "above_the_valence_band_eV": {"HSE06": 1.77, "screened hybrid": 1.9, "r²SCAN+rVV10": 1.31, "r²SCAN+rVV10 with spin–orbit coupling": 1.31}, "below_the_conduction_band_eV": {"HSE06": -0.17, "screened hybrid": 0.25, "r²SCAN+rVV10": -0.28, "r²SCAN+rVV10 with spin–orbit coupling": -0.28}, "notes_on_the_results": {"caution": ["The defect overlaps its images, so this value depends on the cell's size. In r²SCAN+rVV10 it moves by +0.20 eV from Γ to the zone's boundary. In HSE06 the neutral adatom has moved one of the sheet's atoms 1.5 Å off its site, so this isn't a plain adatom's value. At the charge 0, r²SCAN+rVV10 has another shape or spin than HSE06, and rev-vdW-DF2 starts from that. At the charge -1, r²SCAN+rVV10 has another shape or spin than HSE06, and rev-vdW-DF2 starts from that. At the charge 0 the same atoms were 0.1 eV lower as another defect, in HSE06, which isn't counted. At the charge -1 the same atoms were 0.7 eV lower as another defect, in r²SCAN+rVV10's rough search, which isn't counted."]}}], "agreement_of_the_methods": "HSE06, r²SCAN+rVV10 and rev-vdW-DF2 agree on the sign of the formation energy from the elements, and span 0.41 eV, or 20% of the largest. HSE06, screened hybrid, r²SCAN+rVV10 and rev-vdW-DF2 agree on its charge at mid-gap. From the vacuum, the 4 functionals' (+1/0) levels span 0.69 eV, or 43% of HSE06's gap. From the vacuum, the 3 functionals' (0/-1) levels span 0.19 eV, or 12% of HSE06's gap.", "states": [{"charge": 1, "method": "HSE06", "net_spin_μB": 3, "structure": "One Fe lies 1.14 Å beyond the sheet's outer plane of atoms, in a hollow, with 3 P at 2.27 and 2.40 (×2) Å.", "largest_moments_μB": ["Fe 2.88"], "Bader_charges_e": ["Fe +0.64"], "one_electron_levels_in_the_gap_eV": {"HSE06": ["1.38: up, empty, 87% on P, 13% on Fe", "1.56: up, empty, 96% on P", "1.34: down, empty, 90% on P, 10% on Fe", "1.58: down, empty, 95% on P, 5% on Fe"], "r²SCAN+rVV10 with spin–orbit coupling": ["0.66: empty", "0.83: empty"]}, "charge_correction_eV": 0.65, "nearest_atoms": ["Fe 0.00 0.00 2.09", "P 0.00 1.95 0.93", "P 1.56 -1.35 0.88", "P -1.57 -1.35 0.88", "P 0.00 -2.89 0.84", "P 0.00 1.05 -1.13"], "next_states_found": [{"higher_by_eV": {"HSE06": 0.62}, "net_spin_μB": 3, "structure": "One Fe lies 0.01 Å beyond the sheet's outer plane of atoms, in a hollow, with 4 P at 2.18, 2.26 and 2.36 (×2) Å. Of the host's atoms, these have drawn apart: P–P from 2.23 to 3.02 Å. The sheet bends by 0.3 Å across the cell."}, {"higher_by_eV": {"HSE06": 0.68}, "net_spin_μB": 5, "structure": "One Fe lies 1.51 Å beyond the sheet's outer plane of atoms, in a hollow, with 3 P at 2.47 and 2.54 (×2) Å. The sheet bends by 0.2 Å across the cell."}]}, {"charge": 0, "method": "HSE06", "net_spin_μB": 4, "structure": "One P lies 1.16 Å outwards and 0.87 Å sideways from a site of P, with 2 P at 2.22 Å and 1 Fe at 2.32 Å. From it, that site's other neighbours are 1 P at 3.79 Å. One Fe lies 0.38 Å outwards and 1.24 Å sideways from a site of P, with 4 P at 2.32, 2.39 and 2.58 (×2) Å. The sheet bends by 0.3 Å across the cell.", "largest_moments_μB": ["Fe 3.49", "P 0.09"], "Bader_charges_e": ["P -0.30", "Fe +0.86"], "one_electron_levels_in_the_gap_eV": {"HSE06": [], "r²SCAN+rVV10 with spin–orbit coupling": ["0.10: filled", "0.15: filled"]}, "nearest_atoms": ["P 0.00 -1.00 2.23", "Fe 0.00 1.12 1.28", "P 1.82 -1.83 1.28", "P -1.82 -1.83 1.28", "P 0.00 0.82 -1.10", "P 1.62 3.02 0.63", "P -1.62 3.02 0.63", "P -3.20 -0.10 1.00", "P 3.20 -0.10 1.00", "P 1.69 2.18 -1.43", "P -1.69 2.18 -1.43", "P 1.60 -2.44 -0.85", "P -1.60 -2.44 -0.85"], "next_states_found": [{"higher_by_eV": {"HSE06": 0.13}, "net_spin_μB": 2, "structure": "One Fe lies 1.25 Å beyond the sheet's outer plane of atoms, in a hollow, with 3 P at 2.23 and 2.32 (×2) Å. The sheet bends by 0.2 Å across the cell."}, {"higher_by_eV": {"HSE06": 0.19}, "net_spin_μB": 4, "structure": "One P lies 1.19 Å outwards and 0.90 Å sideways from a site of P, with 2 P at 2.12 and 2.19 Å and 1 Fe at 2.37 Å. From it, that site's other neighbours are 1 P at 4.00 Å. One Fe lies 1.23 Å sideways from a site of P, with 5 P at 2.30, 2.37, 2.39, 2.45 and 2.57 Å. Of the host's atoms, these have drawn apart: P–P from 2.20 to 2.80 Å. The sheet bends by 0.5 Å across the cell."}]}, {"charge": -1, "method": "HSE06", "net_spin_μB": 3, "structure": "One P lies 1.23 Å outwards and 0.91 Å sideways from a site of P, with 2 P at 2.20 Å and 1 Fe at 2.33 Å. From it, that site's other neighbours are 1 P at 3.88 Å. One Fe lies 0.38 Å outwards and 1.18 Å sideways from a site of P, with 4 P at 2.33, 2.39 and 2.52 (×2) Å. The sheet bends by 0.4 Å across the cell.", "largest_moments_μB": ["Fe 3.00"], "Bader_charges_e": ["P -0.27", "Fe +0.61"], "one_electron_levels_in_the_gap_eV": {"HSE06": ["0.20: up, filled, 93% on P, 7% on Fe", "0.43: up, filled, 83% on P, 17% on Fe", "0.11: down, filled, 97% on P", "0.17: down, filled, 84% on Fe, 16% on P", "1.13: down, filled, 57% on P, 43% on Fe"], "r²SCAN+rVV10 with spin–orbit coupling": ["0.09: filled", "0.23: filled", "0.33: filled", "0.92: filled"]}, "charge_correction_eV": 0.61, "nearest_atoms": ["P 0.00 -1.00 2.27", "Fe 0.00 1.09 1.24", "P 1.82 -1.73 1.27", "P -1.82 -1.73 1.27", "P 0.00 0.84 -1.14", "P 1.55 2.97 0.59", "P -1.55 2.97 0.59", "P -3.22 -0.03 0.93", "P 3.22 -0.03 0.93", "P 1.60 -2.40 -0.83", "P -1.60 -2.40 -0.84", "P 1.68 2.22 -1.49", "P -1.68 2.22 -1.49"], "next_states_found": [{"higher_by_eV": {"HSE06": 0.04}, "net_spin_μB": 3, "structure": "One P lies 1.11 Å outwards and 0.76 Å sideways from a site of P, with 2 P at 2.20 Å and 1 Fe at 2.31 Å. From it, that site's other neighbours are 1 P at 3.65 Å. One Fe lies 0.45 Å beyond the sheet's outer plane of atoms, with 4 P at 2.31 and 2.43 (×3) Å. The sheet bends by 0.3 Å across the cell."}, {"higher_by_eV": {"HSE06": 0.18}, "net_spin_μB": 3, "structure": "One Fe lies 1.32 Å beyond the sheet's outer plane of atoms, in a hollow, with 3 P at 2.25 and 2.33 (×2) Å. The sheet bends by 0.2 Å across the cell."}]}], "lowest_neutral_shapes_of_the_search": [{"method": "r²SCAN+rVV10, roughly, in the small cell", "above_the_lowest_eV": 0.0, "net_spin_μB": 2, "structure": "One P lies 0.79 Å outwards and 0.64 Å sideways from a site of P, with 1 Fe at 2.19 Å and 2 P at 2.20 and 2.22 Å. From it, that site's other neighbours are 1 P at 3.24 Å. One Fe lies 0.00 Å beyond the sheet's outer plane of atoms, in a hollow, with 5 P at 2.19, 2.21, 2.25, 2.34 and 2.60 Å."}, {"method": "r²SCAN+rVV10, roughly, in the small cell", "above_the_lowest_eV": 0.07, "net_spin_μB": 2, "structure": "One Fe lies 1.18 Å beyond the sheet's outer plane of atoms, in a hollow, with 3 P at 2.16 and 2.25 (×2) Å."}, {"method": "r²SCAN+rVV10, roughly, in the small cell", "above_the_lowest_eV": 0.19, "net_spin_μB": 4, "structure": "One P lies 0.88 Å outwards and 0.61 Å sideways from a site of P, with 2 P at 2.20 Å and 1 Fe at 2.24 Å. From it, that site's other neighbours are 1 P at 3.59 Å. One Fe lies 0.07 Å beyond the sheet's outer plane of atoms, in a hollow, with 4 P at 2.24, 2.33 and 2.38 (×2) Å. The sheet bends by 0.2 Å across the cell."}, {"method": "r²SCAN+rVV10, roughly, in the small cell", "above_the_lowest_eV": 0.21, "net_spin_μB": 4, "structure": "One P lies 1.09 Å outwards and 0.93 Å sideways from a site of P, with 2 P at 2.18 and 2.20 Å and 1 Fe at 2.29 Å. From it, that site's other neighbours are 1 P at 3.72 Å. One Fe lies 0.20 Å outwards and 1.31 Å sideways from a site of P, with 5 P at 2.29, 2.35, 2.37, 2.42 and 2.78 Å. The sheet bends by 0.2 Å across the cell."}], "the_same_neutral_atoms_as_another_defect": {"lower_by_eV": {"HSE06": 0.05, "r²SCAN+rVV10": 0.52}, "method": "HSE06", "net_spin_μB": 2, "structure": "One Fe lies 0.14 Å from the sheet's middle plane, in a hollow, with 6 P at 2.35 (×4), 2.55 and 2.72 Å. Of the host's atoms, these have drawn apart: P–P from 2.23 to 3.51 Å (×2). The sheet bends by 0.5 Å across the cell."}, "run_times": ["r²SCAN+rVV10 single point in our DFT code (48 atoms): 12 s on 4 vCPUs (AMD EPYC).", "r²SCAN+rVV10 rough relaxations of the search, up to eight in turn, in our DFT code, 30 runs (49 atoms): 64 to 2,502 s each on 4 vCPUs (AMD EPYC, Intel Xeon).", "relaxations with a learned potential, and not DFT (49 atoms): 12 s on one shared H100.", "relaxations with the learned potential PET-MAD, and not DFT (49 atoms): 126 s on 16 vCPUs (AMD EPYC).", "r²SCAN+rVV10 single point in our DFT code, 5 runs (144 to 145 atoms): 41 to 130 s each on 16 vCPUs (AMD EPYC).", "r²SCAN+rVV10 relaxation in our DFT code, 22 runs (145 atoms): 138 to 589 s each on 16 vCPUs (AMD EPYC, Intel Xeon).", "HSE06 single point in our DFT code (144 atoms): 13 s on one H200.", "HSE06 relaxation in our DFT code, 11 runs (145 atoms): 464 to 1,782 s each on 16 vCPUs (AMD EPYC, Intel Xeon).", "HSE06 relaxation in our DFT code, 6 runs (145 atoms): 25 to 45 s each on one H200.", "r²SCAN+rVV10 search for a lower electronic state in our DFT code, 5 runs (145 atoms): 201 to 979 s each on 16 vCPUs (AMD EPYC, Intel Xeon).", "HSE06 search for a lower electronic state in our DFT code, 4 runs (145 atoms): 54 to 71 s each on one H200.", "screened hybrid single point in our DFT code (144 atoms): 36 s on one H200.", "screened hybrid single point with a search for a lower electronic state in our DFT code, 2 runs (145 atoms): 187 to 223 s each on one H200.", "rev-vdW-DF2 single point in our DFT code (144 atoms): 20 s on 16 vCPUs (AMD EPYC).", "rev-vdW-DF2 relaxation with a search for a lower electronic state in our DFT code, 3 runs (145 atoms): 127 to 167 s each on 16 vCPUs (AMD EPYC).", "r²SCAN+rVV10 spin–orbit single point in our DFT code (144 atoms): 17 s on one H200.", "r²SCAN+rVV10 spin–orbit single point with a search for a lower electronic state in our DFT code, 3 runs (145 atoms): 35 to 45 s each on one H200.", "r²SCAN+rVV10 single point in our DFT code (256 atoms): 12 s on one H200.", "r²SCAN+rVV10 relaxation in our DFT code, 2 runs (257 atoms): 36 to 37 s each on one H200.", "screened hybrid single point with a search for a lower electronic state in our DFT code (145 atoms): 191 s on one H100.", "r²SCAN+rVV10 relaxation in our DFT code (257 atoms): 33 s on one H100."]}